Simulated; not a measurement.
{"material": "amorphous SiO₂/largely crystalline HfO₂ with an oxide layer of 75% Nb and 25% Ac", "family": "dipole layers between amorphous silica and largely crystalline hafnia", "design": {"dopant": "Ac", "codopant": "Nb", "share": 75}, "added_cations_1e14_per_cm2": {"Ac": 1.81, "Nb": 5.44}, "method": "Learned potentials made this structure. NEP89 quenched the two films, and PET-MAD relaxed them, and then, with every mass set to 25 u, melted the middle of the stack at 5000 K, held it at 3200 K for 4.5 ps, cooled it to 1400 K in 9 ps and then to 100 K, and relaxed it. r²SCAN at 500 eV (PAW, Γ point, dipole correction) then relaxed it for up to 12 steps, towards 0.12 eV/Å. Atoms tagged 0 stayed where the potentials put them, and those tagged 2 moved as one body. The undoped stacks' and crystalline oxides' values were calculated beforehand in the DFT code, with the same PAW files. A threshold shift is the vacuum step of a blank, which is the same stack with a layer of HfO₂, less this stack's.", "check_against_measurements": "This method missed its check: for six elements, differences between mean shifts were 0.32 V off, where 0.25 was allowed and predicting no change gives 0.44. That supports a large change's direction, and not its size. The other quantities are unchecked. No measured shift was compared for Ac. No measured shift was compared for Nb.", "limits": "There is no silicon channel, gate metal or fixed charge, and the layer was put at the interface by hand. The potentials have no explicit long-range electrostatics. PET-MAD's energies favour large dipoles more than r²SCAN's do, so it probably exaggerates differences between layers. The slab's free faces can set its gap. The melt's height is fixed by an assumed volume for each oxide, which the added thickness mostly repeats.", "note": "This is one small glass. Its step scatters from glass to glass by 0.6 to 1.2 V, depending on the layer, so only the mean of many is a prediction. A state's shares are as the DFT code divides it among the atoms, and another division would give other shares.", "zero_of_the_shifts": "The blank only adds HfO₂ to HfO₂, which should shift nothing, yet its vacuum step lies 0.26 ± 0.05 V from that of the stack with no layer, for an unknown cause. So the zero of these shifts is unsure by about that much, and those from the blank were mostly more negative than the measured ones. This layer's mean shift is negative from the blank and positive from the stack with no layer, so the calculation doesn't show which way it moves a threshold.", "threshold_shift_of_all_cells_V": {"mean": -0.181, "standard_error": 0.074, "cells": 128, "mean_from_the_stack_with_no_layer": 0.084}, "r2SCAN": {"vacuum_step_hafnia_less_silica_eV": -1.772, "slab_gap_eV": 3.645, "highest_filled_state_shares": {"O": 0.97, "Si": 0.01, "Hf": 0.0, "Nb": 0.01, "Ac": 0.01}, "lowest_empty_state_shares": {"O": 0.32, "Si": 0.0, "Hf": 0.07, "Nb": 0.61, "Ac": 0.0}, "threshold_shift_V": 0.095, "largest_force_left_eV_per_angstrom": 0.297, "dopants": {"Ac": {"effective_coordination_number": 6.51, "oxygen_bond_angstrom": 2.584, "share_of_its_oxygens_on_Si": 0.23, "share_of_its_oxygens_on_Hf": 0.54}, "Nb": {"effective_coordination_number": 4.71, "oxygen_bond_angstrom": 1.924, "share_of_its_oxygens_on_Si": 0.25, "share_of_its_oxygens_on_Hf": 0.5}}, "Si_O_Si_bridges": 44, "oxygens_on_one_Si": 8, "O_O_bonds": 0}, "structure_from_the_learned_potentials": {"cell_angstrom": [10.5, 10.5, 30.0], "elements": "O O O O Si O O Si Si Si O O Si O O O O Si Si O O O O O Si Si O Si O O O O O Si Si Si O Si Si Si Si O O O O O O Si O O O O O O O O O O Si Si Si O O Si O O Si O O O Si O O O Hf O O Hf O O O Hf O O Hf O Hf Hf O O O O Hf Hf Hf O O O Hf Hf O O O O O O O Hf Hf Hf Hf O O Hf Hf O O O O Hf O O Hf Hf O Hf O Hf O O O Hf O O O O O O Hf O O O O O O O O O Nb O Nb O Nb O O O O O O Nb O Nb O O O Ac Nb O Ac O", "tags": "01001011111001110110111010011010100000000111001001101010000100000110111021211212122221222112111221122222221111111222111112112112121212122222121111111111111111111111111111", "positions_angstrom": [[6.782, 2.084, 7.542], [8.454, 8.585, 10.853], [2.41, 1.189, 8.339], [6.141, 0.869, 5.302], [1.485, 7.554, 11.793], [6.708, 7.78, 6.571], [5.41, 7.803, 11.848], [10.23, 1.206, 13.397], [0.251, 5.471, 9.828], [4.264, 8.194, 12.933], [2.267, 3.005, 12.226], [4.824, 8.987, 5.423], [7.979, 6.825, 6.989], [4.835, 2.528, 12.121], [4.497, 5.979, 10.165], [1.355, 6.534, 10.489], [10.348, 5.186, 8.224], [2.369, 0.508, 9.782], [8.372, 7.266, 9.905], [9.706, 1.882, 7.945], [1.228, 1.357, 10.544], [2.902, 8.36, 12.057], [9.38, 6.117, 10.418], [5.014, 4.557, 7.739], [4.728, 2.08, 10.553], [10.426, 5.354, 6.609], [1.465, 5.712, 6.157], [0.962, 2.74, 11.349], [2.091, 9.441, 9.414], [2.702, 5.34, 8.434], [0.571, 3.994, 10.419], [10.083, 3.88, 6.052], [10.229, 2.433, 12.362], [9.359, 0.531, 8.779], [7.016, 2.098, 5.929], [4.957, 0.007, 6.03], [5.346, 5.989, 5.481], [6.513, 0.741, 8.399], [1.21, 9.049, 8.062], [5.143, 7.518, 6.09], [9.977, 2.309, 6.398], [6.901, 6.652, 10.03], [9.352, 10.4, 12.877], [1.23, 0.675, 13.768], [9.336, 6.486, 6.113], [7.905, 10.429, 8.418], [3.734, 0.785, 10.556], [2.366, 6.455, 7.308], [0.948, 1.643, 6.063], [4.084, 6.935, 13.995], [6.047, 1.392, 9.841], [7.331, 5.355, 7.178], [0.397, 8.769, 11.582], [8.602, 1.874, 5.589], [4.138, 3.402, 9.773], [1.222, 7.476, 7.853], [6.362, 3.542, 5.529], [3.753, 7.246, 6.954], [2.174, 0.802, 6.743], [5.737, 6.438, 11.084], [5.979, 4.816, 6.459], [10.334, 9.829, 8.338], [5.356, 10.391, 7.628], [4.13, 4.898, 9.056], [1.809, 9.721, 6.715], [3.348, 5.355, 16.167], [3.594, 2.936, 13.142], [3.577, 0.885, 5.923], [9.411, 0.443, 10.403], [3.655, 4.521, 13.64], [9.547, 9.655, 11.414], [8.545, 7.534, 8.308], [7.58, 5.64, 22.871], [5.789, 7.326, 20.97], [2.328, 6.759, 23.168], [2.076, 9.478, 20.498], [1.689, 2.103, 16.427], [9.33, 1.508, 23.169], [4.41, 9.967, 19.717], [7.577, 8.166, 22.679], [6.098, 5.315, 12.219], [4.078, 4.176, 24.268], [4.069, 2.919, 22.685], [5.828, 8.132, 24.631], [2.327, 1.51, 23.169], [4.92, 9.4, 13.772], [5.83, 6.758, 23.163], [4.077, 9.425, 24.266], [2.33, 5.325, 24.698], [7.308, 7.169, 18.871], [3.967, 7.011, 19.05], [0.575, 8.166, 22.682], [5.867, 0.771, 19.049], [8.947, 10.484, 15.831], [5.681, 5.874, 19.182], [5.831, 5.324, 24.691], [0.576, 2.916, 22.687], [5.521, 0.756, 17.074], [4.093, 3.169, 20.591], [5.829, 1.508, 23.168], [9.329, 2.88, 24.639], [2.326, 8.132, 24.637], [5.828, 0.072, 24.694], [2.329, 0.074, 24.695], [4.077, 0.393, 22.876], [7.578, 2.916, 22.684], [4.041, 4.484, 18.944], [0.592, 3.113, 20.496], [7.707, 3.205, 20.634], [7.744, 8.213, 20.554], [3.874, 8.27, 20.599], [10.216, 9.135, 18.641], [5.915, 8.377, 16.534], [0.578, 9.421, 24.266], [7.579, 9.42, 24.264], [9.329, 0.071, 24.696], [2.463, 1.81, 21.042], [9.378, 9.521, 20.897], [2.198, 10.406, 17.757], [9.211, 0.439, 19.388], [3.962, 1.884, 18.966], [7.579, 0.391, 22.877], [0.399, 8.189, 20.438], [7.427, 6.892, 16.743], [9.327, 8.129, 24.634], [2.325, 5.594, 19.284], [9.432, 6.219, 16.924], [7.58, 4.174, 24.264], [5.735, 1.802, 20.977], [9.327, 5.323, 24.693], [6.856, 6.473, 14.859], [0.579, 4.173, 24.271], [9.271, 1.732, 21.046], [5.827, 2.884, 24.636], [0.924, 7.022, 18.709], [0.579, 0.39, 22.876], [0.58, 5.638, 22.878], [2.327, 2.883, 24.641], [9.33, 6.757, 23.164], [4.07, 8.168, 22.682], [7.309, 9.916, 19.462], [4.077, 5.642, 22.876], [6.033, 4.409, 20.535], [9.321, 6.982, 20.995], [5.899, 3.916, 14.933], [9.377, 4.146, 20.236], [0.933, 4.559, 15.031], [1.364, 7.225, 15.934], [2.495, 0.504, 19.378], [9.586, 1.66, 14.819], [2.186, 5.836, 14.761], [1.357, 6.654, 13.139], [5.465, 9.861, 15.596], [9.139, 1.038, 17.412], [3.569, 2.04, 14.478], [0.401, 9.714, 15.919], [2.23, 6.973, 20.989], [7.517, 2.03, 19.052], [1.086, 4.109, 18.632], [0.025, 7.815, 17.083], [3.472, 10.092, 15.674], [5.546, 5.419, 14.035], [6.369, 5.279, 17.444], [8.728, 8.54, 16.482], [0.644, 1.391, 19.337], [10.204, 3.5, 16.74], [1.89, 0.464, 15.573], [7.119, 10.497, 15.043], [4.218, 3.178, 16.557], [2.301, 4.324, 20.858]]}, "structure_after_r2SCAN": {"cell_angstrom": [10.5, 10.5, 30.0], "elements": "O O O O Si O O Si Si Si O O Si O O O O Si Si O O O O O Si Si O Si O O O O O Si Si Si O Si Si Si Si O O O O O O Si O O O O O O O O O O Si Si Si O O Si O O Si O O O Si O O O Hf O O Hf O O O Hf O O Hf O Hf Hf O O O O Hf Hf Hf O O O Hf Hf O O O O O O O Hf Hf Hf Hf O O Hf Hf O O O O Hf O O Hf Hf O Hf O Hf O O O Hf O O O O O O Hf O O O O O O O O O Nb O Nb O Nb O O O O O O Nb O Nb O O O Ac Nb O Ac O", "tags": "01001011111001110110111010011010100000000111001001101010000100000110111021211212122221222112111221122222221111111222111112112112121212122222121111111111111111111111111111", "positions_angstrom": [[6.782, 2.084, 7.542], [8.385, 8.57, 10.822], [2.41, 1.189, 8.339], [6.141, 0.869, 5.302], [1.298, 7.652, 11.65], [6.708, 7.78, 6.571], [5.297, 7.643, 12.064], [9.924, 1.268, 13.283], [0.167, 5.449, 9.826], [3.968, 8.054, 12.927], [2.231, 2.866, 12.32], [4.824, 8.987, 5.423], [7.979, 6.825, 6.989], [4.826, 2.452, 12.134], [4.441, 6.001, 10.158], [1.189, 6.608, 10.394], [10.348, 5.186, 8.224], [2.354, 0.502, 9.776], [8.306, 7.239, 9.894], [9.706, 1.882, 7.945], [1.2, 1.355, 10.514], [2.791, 8.262, 11.835], [9.248, 6.024, 10.397], [5.014, 4.557, 7.739], [4.727, 2.066, 10.548], [10.426, 5.354, 6.609], [1.465, 5.712, 6.157], [0.955, 2.723, 11.351], [2.099, 9.437, 9.399], [2.702, 5.34, 8.434], [0.648, 4.028, 10.45], [10.083, 3.88, 6.052], [10.113, 2.461, 12.23], [9.359, 0.531, 8.779], [7.016, 2.098, 5.929], [4.957, 0.007, 6.03], [5.346, 5.989, 5.481], [6.513, 0.741, 8.399], [1.21, 9.049, 8.062], [5.143, 7.518, 6.09], [9.977, 2.309, 6.398], [6.804, 6.717, 10.061], [9.056, 10.442, 12.796], [0.87, 0.698, 13.752], [9.336, 6.486, 6.113], [7.905, 10.429, 8.418], [3.717, 0.786, 10.547], [2.366, 6.455, 7.308], [0.948, 1.643, 6.063], [3.628, 6.787, 13.94], [6.042, 1.384, 9.838], [7.331, 5.355, 7.178], [0.319, 8.947, 11.464], [8.602, 1.874, 5.589], [4.154, 3.41, 9.797], [1.222, 7.476, 7.853], [6.362, 3.542, 5.529], [3.753, 7.246, 6.954], [2.174, 0.802, 6.743], [5.668, 6.394, 11.123], [5.979, 4.816, 6.459], [10.334, 9.829, 8.338], [5.356, 10.391, 7.628], [4.13, 4.898, 9.056], [1.809, 9.721, 6.715], [2.42, 5.56, 16.273], [3.595, 2.719, 13.193], [3.577, 0.885, 5.923], [9.337, 0.504, 10.387], [3.634, 4.215, 13.905], [9.402, 9.703, 11.364], [8.545, 7.534, 8.308], [6.644, 6.027, 22.722], [4.857, 7.687, 20.828], [1.392, 7.146, 23.018], [1.159, 9.852, 20.414], [1.262, 2.315, 16.167], [8.394, 1.895, 23.02], [3.491, 10.327, 19.642], [6.642, 8.553, 22.53], [6.01, 5.184, 12.167], [3.142, 4.562, 24.118], [3.134, 3.306, 22.535], [4.893, 8.519, 24.481], [1.392, 1.897, 23.02], [4.344, 9.42, 13.692], [4.894, 7.145, 23.013], [3.142, 9.812, 24.116], [1.395, 5.712, 24.548], [6.415, 7.504, 18.744], [3.05, 7.38, 18.888], [-0.361, 8.553, 22.532], [4.961, 1.084, 18.942], [8.161, 10.823, 15.612], [4.758, 6.261, 19.016], [4.896, 5.711, 24.542], [-0.36, 3.303, 22.537], [4.657, 1.112, 17.0], [3.192, 3.536, 20.44], [4.894, 1.895, 23.018], [8.393, 3.268, 24.49], [1.39, 8.519, 24.488], [4.892, 0.459, 24.545], [1.394, 0.461, 24.546], [3.142, 0.78, 22.726], [6.642, 3.303, 22.534], [3.16, 4.827, 18.826], [-0.332, 3.498, 20.334], [6.804, 3.552, 20.481], [6.836, 8.569, 20.404], [2.946, 8.61, 20.451], [9.272, 9.463, 18.508], [5.226, 8.901, 16.291], [-0.358, 9.808, 24.117], [6.643, 9.807, 24.115], [8.394, 0.458, 24.547], [1.529, 2.177, 20.906], [8.469, 9.897, 20.737], [1.314, 10.64, 17.707], [8.292, 0.804, 19.211], [3.046, 2.225, 18.843], [6.643, 0.778, 22.728], [-0.512, 8.547, 20.293], [6.543, 7.341, 16.593], [8.392, 8.516, 24.484], [1.433, 5.925, 19.097], [8.541, 6.632, 16.823], [6.644, 4.561, 24.115], [4.821, 2.168, 20.846], [8.392, 5.71, 24.544], [6.338, 6.769, 14.693], [-0.357, 4.56, 24.121], [8.366, 2.09, 20.892], [4.892, 3.27, 24.486], [0.057, 7.395, 18.583], [-0.357, 0.776, 22.727], [-0.355, 6.025, 22.728], [1.392, 3.27, 24.492], [8.395, 7.144, 23.015], [3.134, 8.555, 22.532], [6.406, 10.244, 19.306], [3.142, 6.029, 22.727], [5.153, 4.763, 20.346], [8.409, 7.357, 20.858], [5.96, 4.093, 15.012], [8.455, 4.533, 20.171], [0.291, 4.854, 14.724], [0.516, 7.498, 15.825], [1.595, 0.866, 19.298], [9.152, 1.825, 14.598], [1.481, 6.212, 14.809], [0.973, 6.898, 13.033], [4.68, 10.375, 15.325], [8.33, 1.387, 17.198], [3.67, 1.698, 14.457], [-0.391, 9.95, 15.842], [1.314, 7.327, 20.843], [6.635, 2.334, 18.92], [0.157, 4.453, 18.503], [-0.865, 8.161, 16.963], [2.704, 9.966, 15.675], [5.343, 5.38, 13.952], [5.304, 5.776, 17.203], [7.883, 8.946, 16.323], [-0.251, 1.763, 19.163], [9.649, 3.648, 16.417], [1.242, 0.503, 15.628], [6.358, 11.077, 14.857], [3.726, 3.497, 16.412], [1.39, 4.689, 20.703]]}, "run_times": ["melt and quench of 2 cells with the learned potential PET-MAD, 64 runs (170 atoms): 3,037 to 6,193 s each on 4 vCPUs (AMD EPYC, Intel Xeon).", "r²SCAN relaxation, 128 runs (170 atoms): 350 to 2,711 s each on 16 vCPUs (AMD EPYC, Intel Xeon).", "HSE06 single point, 4 runs (170 atoms): 1,071 to 3,193 s each on 16 vCPUs (AMD EPYC, Intel Xeon)."]}